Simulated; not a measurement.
{"series": "dissociative adsorption, as the cover of the other sites changes (reaction: PH₃(g) → PH₂* + H*; crystal: Si; face: (001)-2×1; at the two atoms of one dimer (bare Si and bare Si))", "what_changes": "the cover of the other sites", "about": "These values are gathered from the members' own records, and the series may have further members that aren't given here. A pair of members is compared in the methods that have both. The methods disagree on it if two put it in opposite orders, each by more than any stated margin, and it's otherwise too close to tell if one is within that margin. Signs are counted likewise. A percentage is null where the mean size is within the margin. Agreement between methods doesn't show that they're right.", "quantities": [{"quantity": "the barrier from the lowest earlier minimum on the surface to the saddle, in eV", "methods_and_checks": [{"for": ["Br", "Cl", "H"], "about": "Plane-wave PAW DFT on slabs in the DFT code, with no zero-point terms. A learned potential proposed the structures, r²SCAN+rVV10 converged them, and any other method is a single point on those. This sort of step missed our check against measurements. Against 3 measured activation energies of hydrides' and HCl's sticking on Si(001) and Ge(001), with zero-point terms added and the lowest of our mechanisms for each, r²SCAN+rVV10 was off by 0.33 eV on average (98% of their mean size), and too low in each. On the same structures the error was 0.26 eV (77%) in HSE06-D3(BJ), 0.21 eV (62%) in rev-vdW-DF2, 0.19 eV (57%) in RPBE. An apparent activation energy of sticking is only a rough measure of the saddle's energy from the gas. RPBE has no dispersion term, so can put a state that dispersion binds, as it does a large adsorbed molecule, far too high. The methods' agreement is therefore also counted without it. A value “on a cluster” is a hybrid's on the slab, corrected to the named method on a cluster that is cut from it, and so isn't independent of that hybrid's."}, {"for": ["none"], "about": "Plane-wave PAW DFT on slabs in the DFT code, with no zero-point terms. A learned potential proposed the structures, r²SCAN+rVV10 converged them, and any other method is a single point on those. This sort of step missed our check against measurements. Against 3 measured activation energies of hydrides' and HCl's sticking on Si(001) and Ge(001), with zero-point terms added and the lowest of our mechanisms for each, r²SCAN+rVV10 was off by 0.33 eV on average (98% of their mean size), and too low in each. On the same structures the error was 0.26 eV (77%) in HSE06-D3(BJ), 0.21 eV (62%) in rev-vdW-DF2, 0.19 eV (57%) in RPBE. An apparent activation energy of sticking is only a rough measure of the saddle's energy from the gas. RPBE has no dispersion term, so can put a state that dispersion binds, as it does a large adsorbed molecule, far too high. The methods' agreement is therefore also counted without it."}], "members": [{"member": "Br", "r²SCAN+rVV10": 0.65, "CCSD(T) on a cluster": 0.88, "HSE06-D3(BJ)": 0.74, "rev-vdW-DF2": 0.65, "RPBE": 0.63, "ωB97M-V on a cluster": 0.98}, {"member": "Cl", "r²SCAN+rVV10": 0.68, "CCSD(T) on a cluster": 0.9, "HSE06-D3(BJ)": 0.76, "rev-vdW-DF2": 0.67, "RPBE": 0.64, "ωB97M-V on a cluster": 1.0}, {"member": "H", "r²SCAN+rVV10": 0.58, "CCSD(T) on a cluster": 0.77, "HSE06-D3(BJ)": 0.64, "rev-vdW-DF2": 0.58, "RPBE": 0.56, "ωB97M-V on a cluster": 0.87}, {"member": "none", "r²SCAN+rVV10": 0.71, "HSE06-D3(BJ)": 0.79, "rev-vdW-DF2": 0.69, "RPBE": 0.67}], "agreement": {"margin": 0.03, "all methods but CCSD(T) on a cluster and RPBE and ωB97M-V on a cluster": {"on_each_member's_sign": {"agree": 4, "disagree": 0}, "on_each_pair's_order": {"agree": 4, "disagree": 0, "too_close_to_tell": 2}}, "all methods": {"on_each_member's_sign": {"agree": 4, "disagree": 0}, "on_each_pair's_order": {"agree": 4, "disagree": 0, "too_close_to_tell": 2}}, "HSE06-D3(BJ) against r²SCAN+rVV10": {"on_each_member's_sign": {"agree": 4, "disagree": 0}, "on_each_pair's_order": {"agree": 4, "disagree": 0, "too_close_to_tell": 2}, "mean_difference": 0.0775, "mean_absolute_difference_as_percent_of_the_mean_size": 11.8, "mean_absolute_difference_in_changes_between_members_as_percent_of_their_mean_size": 21.4}, "rev-vdW-DF2 against r²SCAN+rVV10": {"on_each_member's_sign": {"agree": 4, "disagree": 0}, "on_each_pair's_order": {"agree": 4, "disagree": 0, "too_close_to_tell": 2}, "mean_difference": -0.0075, "mean_absolute_difference_as_percent_of_the_mean_size": 1.1, "mean_absolute_difference_in_changes_between_members_as_percent_of_their_mean_size": 16.7}, "RPBE against r²SCAN+rVV10": {"on_each_member's_sign": {"agree": 4, "disagree": 0}, "on_each_pair's_order": {"agree": 4, "disagree": 0, "too_close_to_tell": 2}, "mean_difference": -0.03, "mean_absolute_difference_as_percent_of_the_mean_size": 4.6, "mean_absolute_difference_in_changes_between_members_as_percent_of_their_mean_size": 19.0}, "CCSD(T) on a cluster against r²SCAN+rVV10": {"on_each_member's_sign": {"agree": 3, "disagree": 0}, "on_each_pair's_order": {"agree": 2, "disagree": 0, "too_close_to_tell": 1}, "mean_difference": 0.213, "mean_absolute_difference_as_percent_of_the_mean_size": 33.5, "mean_absolute_difference_in_changes_between_members_as_percent_of_their_mean_size": 40.0}, "ωB97M-V on a cluster against r²SCAN+rVV10": {"on_each_member's_sign": {"agree": 3, "disagree": 0}, "on_each_pair's_order": {"agree": 2, "disagree": 0, "too_close_to_tell": 1}, "mean_difference": 0.313, "mean_absolute_difference_as_percent_of_the_mean_size": 49.2, "mean_absolute_difference_in_changes_between_members_as_percent_of_their_mean_size": 40.0}}}, {"quantity": "the largest rise on the whole way from the reactants to the products, any desorption included, in eV", "methods_and_checks": [{"for": ["Br", "Cl", "H"], "about": "Plane-wave PAW DFT on slabs in the DFT code, with no zero-point terms. A learned potential proposed the structures, r²SCAN+rVV10 converged them, and any other method is a single point on those. This sort of step missed our check against measurements. Against 3 measured activation energies of hydrides' and HCl's sticking on Si(001) and Ge(001), with zero-point terms added and the lowest of our mechanisms for each, r²SCAN+rVV10 was off by 0.33 eV on average (98% of their mean size), and too low in each. On the same structures the error was 0.26 eV (77%) in HSE06-D3(BJ), 0.21 eV (62%) in rev-vdW-DF2, 0.19 eV (57%) in RPBE. An apparent activation energy of sticking is only a rough measure of the saddle's energy from the gas. RPBE has no dispersion term, so can put a state that dispersion binds, as it does a large adsorbed molecule, far too high. The methods' agreement is therefore also counted without it. A value “on a cluster” is a hybrid's on the slab, corrected to the named method on a cluster that is cut from it, and so isn't independent of that hybrid's."}, {"for": ["none"], "about": "Plane-wave PAW DFT on slabs in the DFT code, with no zero-point terms. A learned potential proposed the structures, r²SCAN+rVV10 converged them, and any other method is a single point on those. This sort of step missed our check against measurements. Against 3 measured activation energies of hydrides' and HCl's sticking on Si(001) and Ge(001), with zero-point terms added and the lowest of our mechanisms for each, r²SCAN+rVV10 was off by 0.33 eV on average (98% of their mean size), and too low in each. On the same structures the error was 0.26 eV (77%) in HSE06-D3(BJ), 0.21 eV (62%) in rev-vdW-DF2, 0.19 eV (57%) in RPBE. An apparent activation energy of sticking is only a rough measure of the saddle's energy from the gas. RPBE has no dispersion term, so can put a state that dispersion binds, as it does a large adsorbed molecule, far too high. The methods' agreement is therefore also counted without it."}], "members": [{"member": "Br", "r²SCAN+rVV10": 0.65, "CCSD(T) on a cluster": 0.88, "HSE06-D3(BJ)": 0.74, "rev-vdW-DF2": 0.65, "RPBE": 0.63, "ωB97M-V on a cluster": 0.98}, {"member": "Cl", "r²SCAN+rVV10": 0.68, "CCSD(T) on a cluster": 0.9, "HSE06-D3(BJ)": 0.76, "rev-vdW-DF2": 0.67, "RPBE": 0.64, "ωB97M-V on a cluster": 1.0}, {"member": "H", "r²SCAN+rVV10": 0.58, "CCSD(T) on a cluster": 0.77, "HSE06-D3(BJ)": 0.64, "rev-vdW-DF2": 0.58, "RPBE": 0.56, "ωB97M-V on a cluster": 0.87}, {"member": "none", "r²SCAN+rVV10": 0.71, "HSE06-D3(BJ)": 0.79, "rev-vdW-DF2": 0.69, "RPBE": 0.67}], "agreement": {"margin": 0.03, "all methods but CCSD(T) on a cluster and RPBE and ωB97M-V on a cluster": {"on_each_member's_sign": {"agree": 4, "disagree": 0}, "on_each_pair's_order": {"agree": 4, "disagree": 0, "too_close_to_tell": 2}}, "all methods": {"on_each_member's_sign": {"agree": 4, "disagree": 0}, "on_each_pair's_order": {"agree": 4, "disagree": 0, "too_close_to_tell": 2}}, "HSE06-D3(BJ) against r²SCAN+rVV10": {"on_each_member's_sign": {"agree": 4, "disagree": 0}, "on_each_pair's_order": {"agree": 4, "disagree": 0, "too_close_to_tell": 2}, "mean_difference": 0.0775, "mean_absolute_difference_as_percent_of_the_mean_size": 11.8, "mean_absolute_difference_in_changes_between_members_as_percent_of_their_mean_size": 21.4}, "rev-vdW-DF2 against r²SCAN+rVV10": {"on_each_member's_sign": {"agree": 4, "disagree": 0}, "on_each_pair's_order": {"agree": 4, "disagree": 0, "too_close_to_tell": 2}, "mean_difference": -0.0075, "mean_absolute_difference_as_percent_of_the_mean_size": 1.1, "mean_absolute_difference_in_changes_between_members_as_percent_of_their_mean_size": 16.7}, "RPBE against r²SCAN+rVV10": {"on_each_member's_sign": {"agree": 4, "disagree": 0}, "on_each_pair's_order": {"agree": 4, "disagree": 0, "too_close_to_tell": 2}, "mean_difference": -0.03, "mean_absolute_difference_as_percent_of_the_mean_size": 4.6, "mean_absolute_difference_in_changes_between_members_as_percent_of_their_mean_size": 19.0}, "CCSD(T) on a cluster against r²SCAN+rVV10": {"on_each_member's_sign": {"agree": 3, "disagree": 0}, "on_each_pair's_order": {"agree": 2, "disagree": 0, "too_close_to_tell": 1}, "mean_difference": 0.213, "mean_absolute_difference_as_percent_of_the_mean_size": 33.5, "mean_absolute_difference_in_changes_between_members_as_percent_of_their_mean_size": 40.0}, "ωB97M-V on a cluster against r²SCAN+rVV10": {"on_each_member's_sign": {"agree": 3, "disagree": 0}, "on_each_pair's_order": {"agree": 2, "disagree": 0, "too_close_to_tell": 1}, "mean_difference": 0.313, "mean_absolute_difference_as_percent_of_the_mean_size": 49.2, "mean_absolute_difference_in_changes_between_members_as_percent_of_their_mean_size": 40.0}}}, {"quantity": "the saddle's energy from the gas, in eV", "methods_and_checks": [{"for": ["Br", "Cl", "H"], "about": "Plane-wave PAW DFT on slabs in the DFT code, with no zero-point terms. A learned potential proposed the structures, r²SCAN+rVV10 converged them, and any other method is a single point on those. This sort of step missed our check against measurements. Against 3 measured activation energies of hydrides' and HCl's sticking on Si(001) and Ge(001), with zero-point terms added and the lowest of our mechanisms for each, r²SCAN+rVV10 was off by 0.33 eV on average (98% of their mean size), and too low in each. On the same structures the error was 0.26 eV (77%) in HSE06-D3(BJ), 0.21 eV (62%) in rev-vdW-DF2, 0.19 eV (57%) in RPBE. An apparent activation energy of sticking is only a rough measure of the saddle's energy from the gas. RPBE has no dispersion term, so can put a state that dispersion binds, as it does a large adsorbed molecule, far too high. The methods' agreement is therefore also counted without it. A value “on a cluster” is a hybrid's on the slab, corrected to the named method on a cluster that is cut from it, and so isn't independent of that hybrid's."}, {"for": ["none"], "about": "Plane-wave PAW DFT on slabs in the DFT code, with no zero-point terms. A learned potential proposed the structures, r²SCAN+rVV10 converged them, and any other method is a single point on those. This sort of step missed our check against measurements. Against 3 measured activation energies of hydrides' and HCl's sticking on Si(001) and Ge(001), with zero-point terms added and the lowest of our mechanisms for each, r²SCAN+rVV10 was off by 0.33 eV on average (98% of their mean size), and too low in each. On the same structures the error was 0.26 eV (77%) in HSE06-D3(BJ), 0.21 eV (62%) in rev-vdW-DF2, 0.19 eV (57%) in RPBE. An apparent activation energy of sticking is only a rough measure of the saddle's energy from the gas. RPBE has no dispersion term, so can put a state that dispersion binds, as it does a large adsorbed molecule, far too high. The methods' agreement is therefore also counted without it."}], "members": [{"member": "Br", "r²SCAN+rVV10": -0.81, "CCSD(T) on a cluster": -0.58, "HSE06-D3(BJ)": -0.9, "rev-vdW-DF2": -0.68, "RPBE": -0.11, "ωB97M-V on a cluster": -0.51}, {"member": "Cl", "r²SCAN+rVV10": -0.8, "CCSD(T) on a cluster": -0.56, "HSE06-D3(BJ)": -0.87, "rev-vdW-DF2": -0.68, "RPBE": -0.18, "ωB97M-V on a cluster": -0.49}, {"member": "H", "r²SCAN+rVV10": -0.51, "CCSD(T) on a cluster": -0.26, "HSE06-D3(BJ)": -0.59, "rev-vdW-DF2": -0.41, "RPBE": -0.02, "ωB97M-V on a cluster": -0.23}, {"member": "none", "r²SCAN+rVV10": -0.59, "HSE06-D3(BJ)": -0.63, "rev-vdW-DF2": -0.45, "RPBE": -0.04}], "agreement": {"margin": 0.03, "all methods but CCSD(T) on a cluster and RPBE and ωB97M-V on a cluster": {"on_each_member's_sign": {"agree": 4, "disagree": 0}, "on_each_pair's_order": {"agree": 5, "disagree": 0, "too_close_to_tell": 1}}, "all methods": {"on_each_member's_sign": {"agree": 3, "disagree": 0, "too_close_to_tell": 1}, "on_each_pair's_order": {"agree": 4, "disagree": 0, "too_close_to_tell": 2}}, "HSE06-D3(BJ) against r²SCAN+rVV10": {"on_each_member's_sign": {"agree": 4, "disagree": 0}, "on_each_pair's_order": {"agree": 5, "disagree": 0, "too_close_to_tell": 1}, "mean_difference": -0.07, "mean_absolute_difference_as_percent_of_the_mean_size": 10.3, "mean_absolute_difference_in_changes_between_members_as_percent_of_their_mean_size": 14.4}, "rev-vdW-DF2 against r²SCAN+rVV10": {"on_each_member's_sign": {"agree": 4, "disagree": 0}, "on_each_pair's_order": {"agree": 5, "disagree": 0, "too_close_to_tell": 1}, "mean_difference": 0.122, "mean_absolute_difference_as_percent_of_the_mean_size": 18.1, "mean_absolute_difference_in_changes_between_members_as_percent_of_their_mean_size": 11.7}, "RPBE against r²SCAN+rVV10": {"on_each_member's_sign": {"agree": 3, "disagree": 0, "too_close_to_tell": 1}, "on_each_pair's_order": {"agree": 4, "disagree": 0, "too_close_to_tell": 2}, "mean_difference": 0.59, "mean_absolute_difference_as_percent_of_the_mean_size": 87.1, "mean_absolute_difference_in_changes_between_members_as_percent_of_their_mean_size": 63.1}, "CCSD(T) on a cluster against r²SCAN+rVV10": {"on_each_member's_sign": {"agree": 3, "disagree": 0}, "on_each_pair's_order": {"agree": 2, "disagree": 0, "too_close_to_tell": 1}, "mean_difference": 0.24, "mean_absolute_difference_as_percent_of_the_mean_size": 34.0, "mean_absolute_difference_in_changes_between_members_as_percent_of_their_mean_size": 6.7}, "ωB97M-V on a cluster against r²SCAN+rVV10": {"on_each_member's_sign": {"agree": 3, "disagree": 0}, "on_each_pair's_order": {"agree": 2, "disagree": 0, "too_close_to_tell": 1}, "mean_difference": 0.297, "mean_absolute_difference_as_percent_of_the_mean_size": 42.0, "mean_absolute_difference_in_changes_between_members_as_percent_of_their_mean_size": 10.0}}}, {"quantity": "the adsorption energy, in eV", "methods_and_checks": [{"for": ["Br", "Cl", "H"], "about": "Plane-wave PAW DFT on slabs in the DFT code, with no zero-point terms. A learned potential proposed the structures, r²SCAN+rVV10 converged them, and any other method is a single point on those. This sort of step missed our check against measurements. Against 3 measured activation energies of hydrides' and HCl's sticking on Si(001) and Ge(001), with zero-point terms added and the lowest of our mechanisms for each, r²SCAN+rVV10 was off by 0.33 eV on average (98% of their mean size), and too low in each. On the same structures the error was 0.26 eV (77%) in HSE06-D3(BJ), 0.21 eV (62%) in rev-vdW-DF2, 0.19 eV (57%) in RPBE. An apparent activation energy of sticking is only a rough measure of the saddle's energy from the gas. RPBE has no dispersion term, so can put a state that dispersion binds, as it does a large adsorbed molecule, far too high. The methods' agreement is therefore also counted without it. A value “on a cluster” is a hybrid's on the slab, corrected to the named method on a cluster that is cut from it, and so isn't independent of that hybrid's."}, {"for": ["none"], "about": "Plane-wave PAW DFT on slabs in the DFT code, with no zero-point terms. A learned potential proposed the structures, r²SCAN+rVV10 converged them, and any other method is a single point on those. This sort of step missed our check against measurements. Against 3 measured activation energies of hydrides' and HCl's sticking on Si(001) and Ge(001), with zero-point terms added and the lowest of our mechanisms for each, r²SCAN+rVV10 was off by 0.33 eV on average (98% of their mean size), and too low in each. On the same structures the error was 0.26 eV (77%) in HSE06-D3(BJ), 0.21 eV (62%) in rev-vdW-DF2, 0.19 eV (57%) in RPBE. An apparent activation energy of sticking is only a rough measure of the saddle's energy from the gas. RPBE has no dispersion term, so can put a state that dispersion binds, as it does a large adsorbed molecule, far too high. The methods' agreement is therefore also counted without it."}], "members": [{"member": "Br", "r²SCAN+rVV10": -1.47, "CCSD(T) on a cluster": -1.46, "HSE06-D3(BJ)": -1.64, "rev-vdW-DF2": -1.33, "RPBE": -0.74, "ωB97M-V on a cluster": -1.49}, {"member": "Cl", "r²SCAN+rVV10": -1.47, "CCSD(T) on a cluster": -1.46, "HSE06-D3(BJ)": -1.64, "rev-vdW-DF2": -1.36, "RPBE": -0.82, "ωB97M-V on a cluster": -1.5}, {"member": "H", "r²SCAN+rVV10": -1.09, "CCSD(T) on a cluster": -1.03, "HSE06-D3(BJ)": -1.23, "rev-vdW-DF2": -0.98, "RPBE": -0.58, "ωB97M-V on a cluster": -1.1}, {"member": "none", "r²SCAN+rVV10": -1.3, "HSE06-D3(BJ)": -1.42, "rev-vdW-DF2": -1.14, "RPBE": -0.71}], "agreement": {"margin": 0.03, "all methods but CCSD(T) on a cluster and RPBE and ωB97M-V on a cluster": {"on_each_member's_sign": {"agree": 4, "disagree": 0}, "on_each_pair's_order": {"agree": 5, "disagree": 0, "too_close_to_tell": 1}}, "all methods": {"on_each_member's_sign": {"agree": 4, "disagree": 0}, "on_each_pair's_order": {"agree": 4, "disagree": 0, "too_close_to_tell": 2}}, "HSE06-D3(BJ) against r²SCAN+rVV10": {"on_each_member's_sign": {"agree": 4, "disagree": 0}, "on_each_pair's_order": {"agree": 5, "disagree": 0, "too_close_to_tell": 1}, "mean_difference": -0.15, "mean_absolute_difference_as_percent_of_the_mean_size": 11.3, "mean_absolute_difference_in_changes_between_members_as_percent_of_their_mean_size": 13.7}, "rev-vdW-DF2 against r²SCAN+rVV10": {"on_each_member's_sign": {"agree": 4, "disagree": 0}, "on_each_pair's_order": {"agree": 5, "disagree": 0, "too_close_to_tell": 1}, "mean_difference": 0.13, "mean_absolute_difference_as_percent_of_the_mean_size": 9.8, "mean_absolute_difference_in_changes_between_members_as_percent_of_their_mean_size": 13.7}, "RPBE against r²SCAN+rVV10": {"on_each_member's_sign": {"agree": 4, "disagree": 0}, "on_each_pair's_order": {"agree": 4, "disagree": 0, "too_close_to_tell": 2}, "mean_difference": 0.62, "mean_absolute_difference_as_percent_of_the_mean_size": 46.5, "mean_absolute_difference_in_changes_between_members_as_percent_of_their_mean_size": 55.0}, "CCSD(T) on a cluster against r²SCAN+rVV10": {"on_each_member's_sign": {"agree": 3, "disagree": 0}, "on_each_pair's_order": {"agree": 2, "disagree": 0, "too_close_to_tell": 1}, "mean_difference": 0.0267, "mean_absolute_difference_as_percent_of_the_mean_size": 2.0, "mean_absolute_difference_in_changes_between_members_as_percent_of_their_mean_size": 13.2}, "ωB97M-V on a cluster against r²SCAN+rVV10": {"on_each_member's_sign": {"agree": 3, "disagree": 0}, "on_each_pair's_order": {"agree": 2, "disagree": 0, "too_close_to_tell": 1}, "mean_difference": -0.02, "mean_absolute_difference_as_percent_of_the_mean_size": 1.5, "mean_absolute_difference_in_changes_between_members_as_percent_of_their_mean_size": 5.3}}}, {"quantity": "the reaction energy, in eV", "methods_and_checks": [{"for": ["Br", "Cl", "H"], "about": "Plane-wave PAW DFT on slabs in the DFT code, with no zero-point terms. A learned potential proposed the structures, r²SCAN+rVV10 converged them, and any other method is a single point on those. This sort of step missed our check against measurements. Against 3 measured activation energies of hydrides' and HCl's sticking on Si(001) and Ge(001), with zero-point terms added and the lowest of our mechanisms for each, r²SCAN+rVV10 was off by 0.33 eV on average (98% of their mean size), and too low in each. On the same structures the error was 0.26 eV (77%) in HSE06-D3(BJ), 0.21 eV (62%) in rev-vdW-DF2, 0.19 eV (57%) in RPBE. An apparent activation energy of sticking is only a rough measure of the saddle's energy from the gas. RPBE has no dispersion term, so can put a state that dispersion binds, as it does a large adsorbed molecule, far too high. The methods' agreement is therefore also counted without it. A value “on a cluster” is a hybrid's on the slab, corrected to the named method on a cluster that is cut from it, and so isn't independent of that hybrid's."}, {"for": ["none"], "about": "Plane-wave PAW DFT on slabs in the DFT code, with no zero-point terms. A learned potential proposed the structures, r²SCAN+rVV10 converged them, and any other method is a single point on those. This sort of step missed our check against measurements. Against 3 measured activation energies of hydrides' and HCl's sticking on Si(001) and Ge(001), with zero-point terms added and the lowest of our mechanisms for each, r²SCAN+rVV10 was off by 0.33 eV on average (98% of their mean size), and too low in each. On the same structures the error was 0.26 eV (77%) in HSE06-D3(BJ), 0.21 eV (62%) in rev-vdW-DF2, 0.19 eV (57%) in RPBE. An apparent activation energy of sticking is only a rough measure of the saddle's energy from the gas. RPBE has no dispersion term, so can put a state that dispersion binds, as it does a large adsorbed molecule, far too high. The methods' agreement is therefore also counted without it."}], "members": [{"member": "Br", "r²SCAN+rVV10": -2.49, "CCSD(T) on a cluster": -2.49, "HSE06-D3(BJ)": -2.57, "rev-vdW-DF2": -2.25, "RPBE": -1.7, "ωB97M-V on a cluster": -2.54}, {"member": "Cl", "r²SCAN+rVV10": -2.55, "CCSD(T) on a cluster": -2.54, "HSE06-D3(BJ)": -2.62, "rev-vdW-DF2": -2.33, "RPBE": -1.83, "ωB97M-V on a cluster": -2.6}, {"member": "H", "r²SCAN+rVV10": -2.5, "CCSD(T) on a cluster": -2.47, "HSE06-D3(BJ)": -2.55, "rev-vdW-DF2": -2.28, "RPBE": -1.91, "ωB97M-V on a cluster": -2.54}, {"member": "none", "r²SCAN+rVV10": -2.39, "HSE06-D3(BJ)": -2.42, "rev-vdW-DF2": -2.14, "RPBE": -1.74}], "agreement": {"margin": 0.03, "all methods but CCSD(T) on a cluster and RPBE and ωB97M-V on a cluster": {"on_each_member's_sign": {"agree": 4, "disagree": 0}, "on_each_pair's_order": {"agree": 5, "disagree": 0, "too_close_to_tell": 1}}, "all methods": {"on_each_member's_sign": {"agree": 4, "disagree": 0}, "on_each_pair's_order": {"agree": 3, "disagree": 2, "too_close_to_tell": 1}}, "HSE06-D3(BJ) against r²SCAN+rVV10": {"on_each_member's_sign": {"agree": 4, "disagree": 0}, "on_each_pair's_order": {"agree": 5, "disagree": 0, "too_close_to_tell": 1}, "mean_difference": -0.0575, "mean_absolute_difference_as_percent_of_the_mean_size": 2.3, "mean_absolute_difference_in_changes_between_members_as_percent_of_their_mean_size": 34.7}, "rev-vdW-DF2 against r²SCAN+rVV10": {"on_each_member's_sign": {"agree": 4, "disagree": 0}, "on_each_pair's_order": {"agree": 5, "disagree": 0, "too_close_to_tell": 1}, "mean_difference": 0.233, "mean_absolute_difference_as_percent_of_the_mean_size": 9.4, "mean_absolute_difference_in_changes_between_members_as_percent_of_their_mean_size": 22.4}, "RPBE against r²SCAN+rVV10": {"on_each_member's_sign": {"agree": 4, "disagree": 0}, "on_each_pair's_order": {"agree": 3, "disagree": 2, "too_close_to_tell": 1}, "mean_difference": 0.688, "mean_absolute_difference_as_percent_of_the_mean_size": 27.7, "mean_absolute_difference_in_changes_between_members_as_percent_of_their_mean_size": 136.7}, "CCSD(T) on a cluster against r²SCAN+rVV10": {"on_each_member's_sign": {"agree": 3, "disagree": 0}, "on_each_pair's_order": {"agree": 2, "disagree": 0, "too_close_to_tell": 1}, "mean_difference": 0.0133, "mean_absolute_difference_as_percent_of_the_mean_size": 0.5, "mean_absolute_difference_in_changes_between_members_as_percent_of_their_mean_size": 50.0}, "ωB97M-V on a cluster against r²SCAN+rVV10": {"on_each_member's_sign": {"agree": 3, "disagree": 0}, "on_each_pair's_order": {"agree": 2, "disagree": 0, "too_close_to_tell": 1}, "mean_difference": -0.0467, "mean_absolute_difference_as_percent_of_the_mean_size": 1.9, "mean_absolute_difference_in_changes_between_members_as_percent_of_their_mean_size": 16.7}}}]}